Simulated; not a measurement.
{"formula": "Hf2CuAs3", "space_group": "P-4m2", "property": "relaxed structure and formation energy", "method": {"name": "r²SCAN", "program": "dft", "known_error": "On compounds other than oxides and halides in our tests, it missed measured formation enthalpies by 0.06 eV per atom and volumes by 1.6% on average. Its competing phases and elements may have used any of our builds. Put on one zero, their energies agreed within 0.13 meV per atom in nine of ten, but about one magnetic run in fifty ended in another state."}, "notes": ["A learned potential took the relaxation's first steps, and DFT finished it. No distortion of lower symmetry was looked for, except any that an order of spins or orbitals brings, so the crystal may be unstable against one.", "The values with spin–orbit coupling rest on a further run, with no atom moved. All the others leave it out.", "The hull is built from a list of measured and predicted phases of these elements, in the same method. Most of those were relaxed by a learned potential and then loosely by DFT, which in a few left the potential's cell as it was.", "In our tests the cohesive energies of 22 transition metals missed by 0.4 eV per atom on average, and a compound carries its elements' errors in proportion.", "The states at the Fermi level are averaged over about 0.1 eV.", "A label such as As1 counts that element's sites, in the structure's order.", "The formation energy is relative to hcp Hf, fcc Cu and black As (not its usual form).", "Our list of phases has no other structure of this formula, so none was compared."], "values": {"formation_energy_eV_per_atom": -0.727, "energy_above_hull_meV_per_atom": 77, "cohesive_energy_eV_per_atom": 4.93, "band_gap_eV": 0.0, "states_at_fermi_level_per_eV_per_atom": 0.32, "unenhanced_sommerfeld_coefficient_mJ_per_K2_per_mol_of_atoms": 0.75, "density_g_per_cm3": 9.91, "volume_Å3_per_atom": 18.03, "magnetic_order": "none", "formation_energy_with_spin_orbit_eV_per_atom": -0.726, "band_gap_with_spin_orbit_eV": 0.0, "states_at_fermi_level_with_spin_orbit_per_eV_per_atom": 0.32, "dimensions_of_bonding": 3, "is_polar": false, "nearest_neighbours_Å": {"Cu–As": 2.6, "Hf–As": 2.71}, "neighbours": {"Hf": "7 As (4 at 2.71, 1 at 2.85 and 2 at 2.86 Å), 2 Cu at 2.86 Å and 4 Hf at 3.68 Å", "Cu": "4 As at 2.60 Å and 4 Hf at 2.86 Å", "As1": "4 Cu at 2.60 Å and 4 Hf at 2.86 Å", "As2": "5 Hf (4 at 2.71 and 1 at 2.85 Å)"}, "shortest_distances_of_other_pairs_Å": {"Cu–Cu": 3.68}, "lowest_mixture_of_other_formulas": [{"formula": "HfAs2", "space_group": "Pnma", "share_of_atoms": 0.5, "formation_energy_eV_per_atom": -0.842, "structure_is_from": "the Materials Project"}, {"formula": "HfAs", "space_group": "P6_3/mmc", "share_of_atoms": 0.333, "formation_energy_eV_per_atom": -1.151, "structure_is_from": "the Materials Project"}, {"formula": "Cu", "share_of_atoms": 0.167}], "energy_above_that_mixture_meV_per_atom": 77}, "structure": {"cell": {"a": 3.676, "c": 8.005}, "sites": [["Hf", "2g", 0, 0.5, 0.2735], ["Cu", "1a", 0, 0, 0], ["As", "1b", 0.5, 0.5, 0], ["As", "2g", 0, 0.5, 0.6299]], "relaxed_in": "r²SCAN", "before_relaxation": {"source": "a calculated one from the Alexandria database", "space_group": "P-4m2", "cell": {"a": 3.701, "c": 8.001}, "sites": [["Hf", "2g", 0, 0.5, 0.2711], ["Cu", "1a", 0, 0, 0], ["As", "1b", 0.5, 0.5, 0], ["As", "2g", 0, 0.5, 0.6291]]}}, "notes_on_the_results": {"notes": ["Through its 7 As, Hf shares faces with 2 Hf, edges with 6 Hf and 2 Cu, and corners with 8 Hf and 4 Cu. Through its 4 As, Cu shares edges with 4 Hf and 4 Cu, and corners with 8 Hf and 4 Cu (Cu–As–Cu 180°).", "No lower state came from starting with parallel spins."]}, "run_times": {"relaxation_and_ground_state": ["The learned potential PET-MAD, first guess at the structure, which DFT may not use (6 atoms): 11 s on 4 vCPUs (AMD EPYC).", "r²SCAN single point, 5 runs (6 atoms): from 9 s (72 k-points, spin-polarised) to 20 s (768 k-points) on 4 vCPUs (AMD EPYC), summing to 68 s.", "r²SCAN relaxation (6 atoms, 384 k-points, 5 steps): 19 s on 4 vCPUs (AMD EPYC).", "r²SCAN single point with band energies (6 atoms, 432 k-points, bands at 205 k-points): 31 s on 4 vCPUs (AMD EPYC).", "r²SCAN single point with density of states (6 atoms, 216 k-points, 1,728-point k-mesh for the density of states): 28 s on 4 vCPUs (AMD EPYC).", "r²SCAN+SOC single point with density of states (6 atoms, 216 k-points, 1,728-point k-mesh for the density of states): 23 s on 16 vCPUs (AMD EPYC).", "Together these used 17 vCPU-minutes."]}}